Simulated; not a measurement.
{"formula": "CeNi9Ge4", "space_group": "I4/mcm", "property": "orbital make-up of the electronic states", "method": {"name": "r²SCAN, with Löwdin's projections of the states", "program": "our DFT code", "known_error": "In our tests on 61 crystals, our DFT code and VASP agreed within 0.05 eV on a centre and 1 point on a share nine times in ten, but another choice of orbitals often changes a share by 10 to 60% of itself, and typically moves a centre by 0.1 eV, or by 0.3 for an early metal's d and 0.7 for a metal's p."}, "notes": ["Our DFT code projects the states on free atoms' orbitals, made orthogonal by Löwdin's method, and our own script averages over energy, so counts and shares are approximate.", "A shell's centre is the mean energy of the middle 80% of its filled states, over all its element's atoms, and its marks are the means around their 10% and 90% points. Its count includes its share of the bonds, so a formally empty shell has one too.", "Energies are from the Fermi level, and states are counted down to −12 eV, or −17 for Ce 5d, Ge 4s and Ge 4p. A shell may have gaps between its marks, so its centre is a mean and needn't be a level. Weight in a distant band can pull a mark far out, and the centre too.", "Densities of states are of both spins, and are converged to about 5%, except beside narrow peaks and in dips. Those at the Fermi level are averaged over about 0.1 eV, so beside a steep edge they take in its tail.", "The rest of the states lies in shells that aren't named, such as most elements' outer s, or in no orbital, as between the atoms. Most metals' empty p shells aren't projected on, so their neighbours' counts and shares take in part of that weight.", "The d shell of Ce is wide enough to take in part of the neighbours' states, so its weight in the filled states and at the Fermi level can be too high.", "These states are calculated without spin–orbit coupling, which would split Ce 4f.", "The remaining notes are on the crystal's structure and ground state.", "r²SCAN leaves the 4f electron of trivalent Ce at the Fermi level, which can make an insulator a metal. A partly filled 4f shell has several states in r²SCAN, and a calculation can end in one that is up to 0.1 eV per atom above the lowest.", "r²SCAN can give a metal moments that are too large, or that the real one lacks, and can choose the wrong order."], "caution": "The crystal's structure or ground state is in some doubt; see the notes after the results.", "values": {"filled_shells": {"Ce 5d": {"electrons_per_atom": 2.3, "centre_eV": -3.03, "lower_mark_eV": -8.1, "upper_mark_eV": -0.5}, "Ce 4f": {"electrons_per_atom": 1.2, "centre_eV": -0.4, "lower_mark_eV": -2.2, "upper_mark_eV": -0.1}, "Ni 3d": {"electrons_per_atom": 8.9, "centre_eV": -2.06, "lower_mark_eV": -3.9, "upper_mark_eV": -0.7}, "Ge 4s": {"electrons_per_atom": 1.4, "centre_eV": -9.72, "lower_mark_eV": -11.7, "upper_mark_eV": -4.5}, "Ge 4p": {"electrons_per_atom": 3.1, "centre_eV": -4.39, "lower_mark_eV": -7.1, "upper_mark_eV": -1.5}}, "states_at_the_fermi_level_per_eV_per_atom": 0.87, "mean_states_per_eV_per_atom_in_ranges_from_the_fermi_level": {"−1.5 to 0 eV": 1.51, "−0.3 to 0 eV": 1.06, "0 to 0.3 eV": 0.71, "0 to 1.5 eV": 0.7}, "shares_at_the_fermi_level_percent": {"Ni 3d": 62, "Ge 4p": 14, "Ce 4f": 9, "Ce 5d": 6, "Ge 4s": 2, "the rest": 7}, "states_at_the_fermi_level_per_eV_per_atom_of_its_element": {"Ce 5d": 0.7, "Ce 4f": 1.11, "Ni 3d": 0.84, "Ge 4s": 0.055, "Ge 4p": 0.43}}, "structure": {"cell": {"a": 7.895, "c": 11.656}, "sites": [["Ce", "4a", 0, 0, 0.25], ["Ni", "4d", 0, 0.5, 0], ["Ni", "16k", 0.0671, 0.2048, 0], ["Ni", "16l", 0.1243, 0.6243, 0.3184], ["Ge", "16l", 0.1738, 0.6738, 0.1214]], "relaxed_in": "r²SCAN", "starting_structure": "a calculated one from the Materials Project"}, "ground_state": {"method": "r²SCAN", "program": "our DFT code", "energy_above_hull_meV_per_atom": 13, "magnetic_order": "antiferromagnetic", "kind_of_order_is_decided_in_this_method": false}, "notes_on_the_results": {"notes": ["Within 1.5 eV of the Fermi level the density of states, per eV and atom and averaged over about 0.1 eV, is highest (2.37) at −1.45 eV. Within 1.5 eV of the Fermi level it is lowest (0.29) at +1.15 eV.", "The remaining notes are on the crystal's structure and ground state.", "The magnetic order is undecided, since the lowest states are too close to rank with confidence."]}, "run_times": {"this_property": ["Our DFT code, r²SCAN single point with density of states (56 atoms, 75 k-points, 486-point k-mesh for the density of states, spin-polarised): 12 min on 16 vCPUs (AMD EPYC)."]}}